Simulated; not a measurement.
{"material": "CaHf₀.₇₅Sn₀.₂₅O₃/Sr₀.₅Ca₀.₅Zr₀.₇₅Ti₀.₂₅O₃ on NdScO₃(001)", "family": "junctions of perovskite oxides", "design": {"substrate": "NdScO3", "face": "001", "first": "CaHf0.75Sn0.25O3", "second": "Sr0.5Ca0.5Zr0.75Ti0.25O3"}, "junction": "CaHf₀.₇₅Sn₀.₂₅O₃/Sr₀.₅Ca₀.₅Zr₀.₇₅Ti₀.₂₅O₃ on NdScO₃(001)", "structure": "perovskite", "substrate": "NdScO₃", "face": "(001)", "method": {"program": "dft", "version": "0.2.0 for most permittivities and relaxations of superlattices", "settings": "PAW at 520 eV. Each layer is relaxed in r²SCAN as a strained bulk crystal. Its band edges are those of a dielectric-dependent hybrid, which is PBE0 with its share of exact exchange set once to the inverse of the layer's electronic permittivity in r²SCAN. r²SCAN adds the shifts from a finer k-mesh and from spin–orbit coupling. The potentials at the atoms of an r²SCAN superlattice line up the two layers, whose middles are held while the interfaces relax, and the barriers are the mean of its two interfaces'."}, "check_against_measurements": {"summary": "The barrier for holes was compared with five measured junctions (Schafranek et al., 2011; Treske et al., 2015; Baniecki et al., 2017; Kim et al., 2019; Hoffmann et al., 2026), which are too few for a verdict. Two of the five are photoemission values that their authors think 0.3 and 0.4 eV too small, and two more junctions were left out since laboratories disagree. Its mean error was 0.58 eV in a value, more than the measured values' mean size of 0.34 eV, and 0.43 eV in a change between two junctions, which beats predicting no change (0.73 eV) only through one of the five. Two barriers calculated as 1.1 eV were measured as 0.16 and 0.30 eV, and one calculated as −0.54 eV as 0.15 eV. HSE06, which hadn't been chosen beforehand, did better on the same five, with 0.37 eV in a value and 0.16 eV in a change. The barrier for electrons did worse than predicting no change, with a mean error of 1.2 eV on six junctions, whose values were derived from valence offsets and gaps, or from tunnelling fits that their authors call underestimates (Kim et al., 2017 and 2019; Cho et al., 2021). Alloys and the gaps are unchecked.", "properties": {"barrier for holes": {"bar": "missed, with too few cases, an error in a change of 0.43 eV, against a bar of 0.35 and 0.73 for predicting no change, and an error in a value of 0.58 eV, against a bar of 0.17", "least_change_taken_as_resolved": "0.75 eV"}}, "failed": {"barrier for electrons": "an error in a change of 0.83 eV, against a bar of 0.13 and 0.27 for predicting no change"}}, "warnings": "An alloy is one small ordered cell, the interfaces are undoped, and the atoms don't vibrate. Whether a layer could be grown, or would relax its strain, separate or take another structure, is untested. Each bulk layer keeps a centre of inversion, so a ferroelectric is calculated unpolarised. The superlattice's free planes can polarise. In five junctions with a titanate, barring their moves in the plane changed the r²SCAN line-up by up to 0.05 eV. Relaxed in the DFT code's r²SCAN, eleven alloys' lattice constants lay from 0.1% below to 0.8% above the interpolated ones, so an alloy's strains can be out by that much. Two B cations in equal amounts are in rock-salt order, whose gap may be far from a random alloy's. The layers share an AO plane at one interface and a BO₂ plane at the other, and the barriers are the mean of the two. Those planes leave no charge even where the cations' valences differ, so any electron gas is left out.", "definitions": "The barrier for electrons is the second layer's conduction edge less the first's, and that for holes is the first's valence edge less the second's. Of the four methods, the last is the result, and the only one that the check against measurements speaks of. The substrate only sets the lattice in the plane. Strain is positive under tension, against a lattice that in an alloy is interpolated linearly between calculated ones.", "barriers_from_the_first_layer_into_the_second_eV": {"r²SCAN": {"electrons": -1.537, "holes": -0.013}, "HSE06": {"electrons": -1.388, "holes": -0.036}, "dielectric-dependent hybrid": {"electrons": -1.484, "holes": -0.2}, "that hybrid with spin–orbit coupling": {"electrons": -1.483, "holes": -0.179}}, "calculated_alignment": "straddling (type I)", "layers": [{"material": "CaHf₀.₇₅Sn₀.₂₅O₃", "is_an_ordered_model_of_an_alloy": true, "strains_along_the_cell_vectors_in_the_plane_percent": [0.96, 0.96], "principal_strains_in_the_plane_percent": [0.96, 0.96], "strain_along_the_growth_percent": -0.58, "mean_bonds_A": {"Hf–O": 2.086, "Sn–O": 2.075}, "mean_B_O_B_angles_degrees": {"in the plane": 148.4, "across the plane": 145.2}, "electronic_permittivity_r2scan": 4.02, "share_of_exact_exchange": 0.249, "orbitals_of_the_edges_r2scan": {"valence": {"O 2p": 0.984, "Hf 5p": 0.007, "Hf 4f": 0.007}, "conduction": {"O 2s": 0.211, "O 2p": 0.127, "Hf 6s": 0.072, "Hf 5d": 0.171, "Sn 5s": 0.265, "Ca 3s": 0.006, "Ca 4s": 0.145}}, "gap_eV": {"r²SCAN": 4.808, "HSE06": 5.824, "dielectric-dependent hybrid": 6.552, "that hybrid with spin–orbit coupling": 6.53}, "structure_before_relaxing_A": {"symbols": ["O", "O", "O", "O", "O", "O", "O", "O", "O", "O", "O", "O", "Hf", "Hf", "Hf", "Sn", "Ca", "Ca", "Ca", "Ca"], "cell": [[5.683, 0.0, 0.0], [0.0, 5.683, 0.0], [0.0, 0.0, 7.914532]], "positions": [[1.278675, 1.562825, -0.197878], [4.120175, 1.278675, 0.197878], [1.562825, 4.404325, -0.197878], [4.404325, 4.120175, 0.197878], [0.284128, 0.0, 1.978633], [2.557372, 2.8415, 1.978633], [1.278675, 1.562825, 4.155144], [4.120175, 1.278675, 3.759387], [1.562825, 4.404325, 4.155144], [4.404325, 4.120175, 3.759387], [-0.284128, 0.0, 5.935899], [3.125628, 2.8415, 5.935899], [0.0, 0.0, 0.0], [2.8415, 2.8415, 0.0], [0.0, 0.0, 3.957266], [2.8415, 2.8415, 3.957266], [2.8415, 0.0, 1.978633], [0.0, 2.8415, 1.978633], [2.8415, 0.0, 5.935899], [0.0, 2.8415, 5.935899]]}, "structure_after_relaxing_A": {"symbols": ["O", "O", "O", "O", "O", "O", "O", "O", "O", "O", "O", "O", "Hf", "Hf", "Hf", "Sn", "Ca", "Ca", "Ca", "Ca"], "cell": [[5.683, 0.0, 0.0], [0.0, 5.683, 0.0], [0.007671, 0.021452, 7.913522]], "positions": [[1.148435, 1.721805, 7.496436], [3.98323, 1.145171, 0.419277], [1.707441, 4.559281, 7.494244], [4.542237, 3.982647, 0.417086], [0.582072, 0.215192, 1.979502], [2.257771, 3.055672, 1.989773], [1.169395, 1.691769, 4.389644], [3.999604, 1.175893, 3.534848], [1.691067, 4.52856, 4.378673], [4.521277, 4.012683, 3.523878], [5.108599, -0.19374, 5.93402], [3.4329, 2.64878, 5.923749], [0.0, 0.0, -0.0], [2.8415, 2.8415, -0.0], [0.003836, 0.010726, 3.956761], [2.845336, 2.852226, 3.956761], [2.895351, -0.252928, 1.994568], [-0.061064, 2.594376, 1.982054], [2.79532, 0.274381, 5.918954], [0.068736, 3.110077, 5.931468]]}}, {"material": "Sr₀.₅Ca₀.₅Zr₀.₇₅Ti₀.₂₅O₃", "is_an_ordered_model_of_an_alloy": true, "strains_along_the_cell_vectors_in_the_plane_percent": [0.19, 0.19], "principal_strains_in_the_plane_percent": [0.19, 0.19], "strain_along_the_growth_percent": 0.36, "mean_bonds_A": {"Zr–O": 2.095, "Ti–O": 1.991}, "mean_B_O_B_angles_degrees": {"in the plane": 153.0, "across the plane": 153.4}, "electronic_permittivity_r2scan": 4.55, "share_of_exact_exchange": 0.22, "orbitals_of_the_edges_r2scan": {"valence": {"O 2p": 0.987}, "conduction": {"O 2p": 0.025, "Zr 4d": 0.253, "Ti 3d": 0.718}}, "gap_eV": {"r²SCAN": 3.259, "HSE06": 4.399, "dielectric-dependent hybrid": 4.868, "that hybrid with spin–orbit coupling": 4.868}, "structure_before_relaxing_A": {"symbols": ["O", "O", "O", "O", "O", "O", "O", "O", "O", "O", "O", "O", "Zr", "Zr", "Zr", "Ti", "Sr", "Ca", "Sr", "Ca"], "cell": [[5.683, 0.0, 0.0], [0.0, 5.683, 0.0], [0.0, 0.0, 8.011681]], "positions": [[1.278675, 1.562825, -0.200302], [4.120175, 1.278675, 0.200302], [1.562825, 4.404325, -0.200302], [4.404325, 4.120175, 0.200302], [0.284135, 0.0, 2.00292], [2.557365, 2.8415, 2.00292], [1.278675, 1.562825, 4.206143], [4.120175, 1.278675, 3.805538], [1.562825, 4.404325, 4.206143], [4.404325, 4.120175, 3.805538], [-0.284135, 0.0, 6.008761], [3.125635, 2.8415, 6.008761], [0.0, 0.0, 0.0], [2.8415, 2.8415, 0.0], [0.0, 0.0, 4.005841], [2.8415, 2.8415, 4.005841], [2.8415, 0.0, 2.00292], [0.0, 2.8415, 2.00292], [2.8415, 0.0, 6.008761], [0.0, 2.8415, 6.008761]]}, "structure_after_relaxing_A": {"symbols": ["O", "O", "O", "O", "O", "O", "O", "O", "O", "O", "O", "O", "Zr", "Zr", "Zr", "Ti", "Sr", "Ca", "Sr", "Ca"], "cell": [[5.683, 0.0, 0.0], [0.0, 5.683, 0.0], [-0.022782, 0.03984, 8.04972]], "positions": [[1.091202, 1.77055, 7.594693], [3.945881, 1.109271, 0.206009], [1.714337, 4.613569, 7.84371], [4.569016, 3.95229, 0.455027], [0.389347, 0.300316, 2.021521], [2.375572, 2.839304, 2.088348], [1.247105, 1.688082, 4.401509], [4.025383, 1.302192, 3.809127], [1.634835, 4.420648, 4.240593], [4.413113, 4.034758, 3.648211], [5.270871, -0.260476, 6.028199], [3.284646, 2.883536, 5.961371], [0.0, -0.0, 0.0], [2.8415, 2.8415, 0.0], [-0.011391, 0.01992, 4.02486], [2.830109, 2.86142, 4.02486], [2.867142, -0.169066, 2.056631], [-0.009693, 2.683734, 2.113189], [2.793076, 0.208906, 5.993088], [-0.013089, 3.039106, 5.93653]]}}], "superlattice": {"thicknesses_A": {"CaHf₀.₇₅Sn₀.₂₅O₃": 21.8, "Sr₀.₅Ca₀.₅Zr₀.₇₅Ti₀.₂₅O₃": 26.2}, "atoms_held": [1, 3, 6, 8, 11, 14, 17, 20, 23, 26, 29, 31, 34, 36, 39, 42, 45, 48, 51, 53, 56, 59, 63, 66, 70, 73, 76, 79, 82, 85, 89, 92, 95, 98, 102, 105, 108, 111, 115, 118], "structure_before_relaxing_A": {"symbols": ["O", "O", "O", "O", "O", "O", "O", "O", "O", "O", "O", "O", "O", "O", "O", "O", "O", "O", "O", "O", "O", "O", "O", "O", "O", "O", "O", "O", "O", "O", "O", "O", "O", "Hf", "Hf", "Hf", "Hf", "Hf", "Hf", "Hf", "Hf", "Sn", "Sn", "Sn", "Ca", "Ca", "Ca", "Ca", "Ca", "Ca", "Ca", "Ca", "Ca", "Ca", "Ca", "O", "O", "O", "O", "O", "O", "O", "O", "O", "O", "O", "O", "O", "O", "O", "O", "O", "O", "O", "O", "O", "O", "O", "O", "O", "O", "O", "O", "O", "O", "O", "O", "O", "O", "O", "O", "O", "O", "O", "Zr", "Zr", "Zr", "Zr", "Zr", "Zr", "Zr", "Zr", "Zr", "Zr", "Ti", "Ti", "Ti", "Sr", "Sr", "Sr", "Ca", "Ca", "Ca", "Sr", "Sr", "Sr", "Sr", "Ca", "Ca", "Ca"], "cell": [[5.683, 0.0, 0.0], [0.0, 5.683, 0.0], [-0.052946, 0.188473, 47.923776]], "positions": [[1.087818, 1.888826, 47.50669], [1.148435, 1.721805, 7.496436], [1.156106, 1.743257, 15.409958], [3.990901, 1.166623, 8.332799], [3.998572, 1.188075, 16.246321], [1.646824, 4.726302, 47.504498], [1.707441, 4.559281, 7.494244], [1.715112, 4.580733, 15.407766], [4.549908, 4.004099, 8.330608], [4.557579, 4.025551, 16.24413], [0.582072, 0.215192, 1.979502], [0.589743, 0.236644, 9.893024], [0.597414, 0.258096, 17.806546], [2.257771, 3.055672, 1.989773], [2.265442, 3.077124, 9.903295], [2.273113, 3.098576, 17.816817], [1.169395, 1.691769, 4.389644], [1.177066, 1.713221, 12.303166], [1.184737, 1.734673, 20.216688], [3.999604, 1.175893, 3.534848], [4.007275, 1.197345, 11.44837], [4.014946, 1.218797, 19.361892], [1.691067, 4.52856, 4.378673], [1.698738, 4.550012, 12.292195], [1.706409, 4.571464, 20.205717], [4.521277, 4.012683, 3.523878], [4.528948, 4.034135, 11.4374], [4.536619, 4.055587, 19.350922], [5.108599, 5.48926, 5.93402], [5.11627, 5.510712, 13.847542], [3.4329, 2.64878, 5.923749], [3.440571, 2.670232, 13.837271], [3.448242, 2.691684, 21.750793], [-0.0, -0.0, 0.0], [0.007671, 5.704452, 7.913522], [0.015342, 5.725904, 15.827044], [2.849171, 2.862952, 7.913522], [2.856842, 2.884404, 15.827044], [0.003836, 5.693726, 3.956761], [0.011507, 5.715178, 11.870283], [0.019178, 5.73663, 19.783805], [2.845336, 2.852226, 3.956761], [2.853007, 2.873678, 11.870283], [2.860678, 2.89513, 19.783805], [2.895351, 5.430072, 1.994568], [2.903022, 5.451524, 9.90809], [2.910693, 5.472976, 17.821612], [5.621936, 2.594376, 1.982054], [5.629607, 2.615828, 9.895576], [5.637278, 2.63728, 17.809098], [2.79532, 0.274381, 5.918954], [2.802991, 0.295833, 13.832476], [0.068736, 3.110077, 5.931468], [0.076407, 3.131529, 13.84499], [0.084078, 3.152981, 21.758512], [1.129384, 1.799663, 23.319589], [1.106602, 1.839503, 31.369309], [1.08382, 1.879343, 39.419029], [3.961281, 1.178224, 23.980625], [3.938499, 1.218064, 32.030345], [3.915717, 1.257904, 40.080065], [3.945881, 1.109271, 0.206009], [1.752519, 4.642682, 23.568606], [1.729737, 4.682522, 31.618326], [1.706955, 4.722362, 39.668046], [4.584416, 4.021243, 24.229643], [4.561634, 4.061083, 32.279363], [4.538852, 4.100923, 40.329083], [4.569016, 3.95229, 0.455027], [0.404747, 0.369269, 25.796137], [0.381965, 0.409109, 33.845857], [0.359183, 0.448949, 41.895577], [2.390972, 2.908257, 25.862964], [2.36819, 2.948097, 33.912684], [2.345408, 2.987937, 41.962404], [1.262505, 1.757035, 28.176125], [1.239723, 1.796875, 36.225845], [1.216941, 1.836715, 44.275565], [4.040783, 1.371145, 27.583743], [4.018001, 1.410985, 35.633463], [3.995219, 1.450825, 43.683183], [1.650235, 4.489601, 28.015209], [1.627453, 4.529441, 36.064929], [1.604671, 4.569281, 44.114649], [4.428513, 4.103711, 27.422827], [4.405731, 4.143551, 35.472547], [4.382949, 4.183391, 43.522267], [5.309053, 5.451637, 21.753095], [5.286271, 5.491477, 29.802815], [5.263489, 5.531317, 37.852535], [5.240707, 5.571157, 45.902255], [3.300046, 2.952489, 29.735987], [3.277264, 2.992329, 37.785707], [3.254482, 3.032169, 45.835427], [0.0154, 5.751953, 23.774616], [-0.007382, 5.791793, 31.824336], [-0.030164, 5.831633, 39.874056], [2.8569, 2.910453, 23.774616], [2.834118, 2.950293, 31.824336], [2.811336, 2.990133, 39.874056], [2.8415, 2.8415, 0.0], [0.004009, 5.771873, 27.799476], [-0.018773, 5.811713, 35.849196], [-0.041555, 5.851553, 43.898916], [2.845509, 2.930373, 27.799476], [2.822727, 2.970213, 35.849196], [2.799945, 3.010053, 43.898916], [2.882542, 5.582887, 25.831247], [2.85976, 5.622727, 33.880967], [2.836978, 5.662567, 41.930687], [0.005707, 2.752687, 25.887805], [-0.017075, 2.792527, 33.937525], [-0.039857, 2.832367, 41.987245], [2.831258, 0.238019, 21.717984], [2.808476, 0.277859, 29.767704], [2.785694, 0.317699, 37.817424], [2.762912, 0.357539, 45.867144], [0.002311, 3.108059, 29.711146], [-0.020471, 3.147899, 37.760866], [-0.043253, 3.187739, 45.810586]]}, "structure_after_relaxing_A": {"symbols": ["O", "O", "O", "O", "O", "O", "O", "O", "O", "O", "O", "O", "O", "O", "O", "O", "O", "O", "O", "O", "O", "O", "O", "O", "O", "O", "O", "O", "O", "O", "O", "O", "O", "Hf", "Hf", "Hf", "Hf", "Hf", "Hf", "Hf", "Hf", "Sn", "Sn", "Sn", "Ca", "Ca", "Ca", "Ca", "Ca", "Ca", "Ca", "Ca", "Ca", "Ca", "Ca", "O", "O", "O", "O", "O", "O", "O", "O", "O", "O", "O", "O", "O", "O", "O", "O", "O", "O", "O", "O", "O", "O", "O", "O", "O", "O", "O", "O", "O", "O", "O", "O", "O", "O", "O", "O", "O", "O", "O", "Zr", "Zr", "Zr", "Zr", "Zr", "Zr", "Zr", "Zr", "Zr", "Zr", "Ti", "Ti", "Ti", "Sr", "Sr", "Sr", "Ca", "Ca", "Ca", "Sr", "Sr", "Sr", "Sr", "Ca", "Ca", "Ca"], "cell": [[5.683, 0.0, 0.0], [0.0, 5.683, 0.0], [-0.052946, 0.188473, 47.923776]], "positions": [[1.042864, 1.910486, 47.464777], [1.148435, 1.721805, 7.496436], [1.158955, 1.741365, 15.393402], [3.990901, 1.166623, 8.332799], [3.998611, 1.188329, 16.244613], [1.646021, 4.733332, 47.605685], [1.707441, 4.559281, 7.494244], [1.7164, 4.583838, 15.410218], [4.549908, 4.004099, 8.330608], [4.558342, 4.027818, 16.240427], [0.580637, 0.2415, 1.980469], [0.589743, 0.236644, 9.893024], [0.595438, 0.27743, 17.793865], [2.261554, 3.028802, 1.992761], [2.265442, 3.077124, 9.903295], [2.269677, 3.080899, 17.798159], [1.172562, 1.683733, 4.404272], [1.177066, 1.713221, 12.303166], [1.156714, 1.747156, 20.19866], [3.998072, 1.170252, 3.525936], [4.007275, 1.197345, 11.44837], [4.00014, 1.228347, 19.389617], [1.687284, 4.522525, 4.37079], [1.698738, 4.550012, 12.292195], [1.645412, 4.53224, 20.120747], [4.521609, 4.011507, 3.515472], [4.528948, 4.034135, 11.4374], [4.487039, 4.089454, 19.326094], [5.106814, 5.487661, 5.933205], [5.11627, 5.510712, 13.847542], [3.435154, 2.647683, 5.922784], [3.440571, 2.670232, 13.837271], [3.403673, 2.845893, 21.76428], [0.014478, -0.010778, 0.01351], [0.007671, 5.704452, 7.913522], [0.014089, 5.731673, 15.818942], [2.849171, 2.862952, 7.913522], [2.856609, 2.883498, 15.820791], [0.001114, 5.696412, 3.958291], [0.011507, 5.715178, 11.870283], [0.014381, 5.733588, 19.75546], [2.845849, 2.845173, 3.955317], [2.853007, 2.873678, 11.870283], [2.839855, 2.896936, 19.769701], [2.892968, 5.410161, 1.975798], [2.903022, 5.451524, 9.90809], [2.904663, 5.469483, 17.806217], [5.621381, 2.606686, 1.967273], [5.629607, 2.615828, 9.895576], [5.635171, 2.654477, 17.813614], [2.790545, 0.271634, 5.914332], [2.802991, 0.295833, 13.832476], [0.070789, 3.109507, 5.931084], [0.076407, 3.131529, 13.84499], [0.068702, 3.135258, 21.777406], [1.144579, 1.79053, 23.378375], [1.106602, 1.839503, 31.369309], [1.083915, 1.878607, 39.419469], [3.965876, 1.185719, 24.074392], [3.938499, 1.218064, 32.030345], [3.916291, 1.26013, 40.084221], [3.970787, 1.12234, 0.356021], [1.716936, 4.610561, 23.547349], [1.729737, 4.682522, 31.618326], [1.70569, 4.721298, 39.662586], [4.584394, 4.026651, 24.253395], [4.561634, 4.061083, 32.279363], [4.535936, 4.101723, 40.331746], [4.531536, 3.993171, 0.404315], [0.419571, 0.35414, 25.816194], [0.381965, 0.409109, 33.845857], [0.365058, 0.441918, 41.897649], [2.378953, 2.933804, 25.890969], [2.36819, 2.948097, 33.912684], [2.340861, 3.0, 41.963502], [1.265842, 1.753699, 28.189007], [1.239723, 1.796875, 36.225845], [1.221419, 1.839384, 44.269715], [4.042934, 1.372345, 27.590548], [4.018001, 1.410985, 35.633463], [3.997017, 1.455981, 43.64547], [1.647768, 4.486114, 28.050014], [1.627453, 4.529441, 36.064929], [1.598446, 4.565003, 44.138191], [4.427868, 4.102088, 27.439326], [4.405731, 4.143551, 35.472547], [4.3786, 4.190221, 43.535404], [5.257625, 5.50532, 21.770835], [5.278458, 5.49073, 29.811589], [5.263489, 5.531317, 37.852535], [5.22274, 5.625486, 45.911939], [3.305518, 2.948641, 29.745254], [3.277264, 2.992329, 37.785707], [3.282575, 2.976023, 45.832385], [0.003, 5.766307, 23.787986], [-0.007382, 5.791793, 31.824336], [-0.030686, 5.831173, 39.877701], [2.86771, 2.913615, 23.824153], [2.834118, 2.950293, 31.824336], [2.80922, 2.990289, 39.871333], [2.825017, 2.829754, -0.028354], [0.002031, 5.769105, 27.810133], [-0.018773, 5.811713, 35.849196], [-0.038753, 5.859278, 43.909172], [2.842527, 2.931578, 27.82201], [2.822727, 2.970213, 35.849196], [2.80703, 3.002642, 43.887949], [2.873859, 5.576351, 25.867674], [2.85976, 5.622727, 33.880967], [2.835768, 5.65688, 41.927594], [9.9e-05, 2.74089, 25.904062], [-0.017075, 2.792527, 33.937525], [-0.049246, 2.830252, 41.994082], [2.812366, 0.274381, 21.773176], [2.810058, 0.280378, 29.778805], [2.785694, 0.317699, 37.817424], [2.767316, 0.357347, 45.853194], [0.005924, 3.111874, 29.717851], [-0.020471, 3.147899, 37.760866], [-0.019581, 3.220952, 45.817666]]}}, "run_times": ["r²SCAN relaxation of a strained layer in the DFT code, 4 runs (20 atoms): 70 to 125 s each on 16 vCPUs (AMD EPYC, Intel Xeon).", "r²SCAN bands and permittivity of a strained layer in the DFT code, 2 runs (20 atoms): 165 to 179 s each on 16 vCPUs (Intel Xeon).", "r²SCAN, HSE06, dielectric-dependent hybrid and spin–orbit levels of a strained layer in the DFT code, 2 runs (20 atoms): 209 to 256 s each on 16 vCPUs (AMD EPYC, Intel Xeon).", "r²SCAN relaxation of the superlattice (120 atoms): 491 s on 16 vCPUs (Intel Xeon)."]}